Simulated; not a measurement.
{"formula": "TlTbSe2", "space_group": "R-3m", "property": "Bader charges", "method": {"name": "r²SCAN+rVV10, with Bader's analysis of the density", "program": "our DFT code", "known_error": "In our tests on ten compounds of lanthanides with 4f in the core, our DFT code's charge on the lanthanide was 0.03 to 0.08 e higher than VASP's, and no other element's differed by more."}, "notes": ["A Bader charge is not an oxidation state: in a salt it's usually smaller, and in an alloy it also counts how the atoms share the space.", "Our own script averages the atoms' charges, and gives any maximum of the density on a bond between two like atoms of a non-metal or metalloid to those atoms.", "The values leave out spin–orbit coupling.", "The remaining notes are on the crystal's structure and ground state.", "Tb is calculated as trivalent, with its 4f electrons held in the core, so their moment and levels are left out. Its PAW file is pslibrary's, regenerated with an added f projector that was set by agreement with VASP.", "The gap in r²SCAN+rVV10 is typically 20 to 30% too narrow, by our tests.", "The ground state's values with spin–orbit coupling are our DFT code's without it, plus the changes that VASP finds in r²SCAN, since our DFT code can't add it with our PAW files that hold 4f electrons in the core."], "values": {"mean_charges_e": {"Tl": 0.58, "Tb": 1.87, "Se": -1.22}, "mean_basin_volumes_Å3": {"Tl": 30.4, "Tb": 17.0, "Se": 33.6}}, "structure": {"cell": {"a": 4.147, "c": 23.076}, "sites": [["Tl", "3a", 0, 0, 0], ["Tb", "3b", 0, 0, 0.5], ["Se", "6c", 0, 0, 0.2356]], "relaxed_in": "r²SCAN+rVV10", "starting_structure": "a calculated one from the Materials Project"}, "ground_state": {"method": "r²SCAN+rVV10", "program": "our DFT code", "energy_above_hull_meV_per_atom": 0, "magnetic_order_without_4f_moments": "none"}, "run_times": {"this_property": ["Our DFT code, r²SCAN+rVV10 single point with Bader charges (4 atoms, 392 k-points): 8 s on 4 vCPUs (AMD EPYC)."]}}